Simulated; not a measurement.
{"formula": "Rb3CePa2Te6", "space_group": "C2/m", "property": "Bader charges", "method": {"name": "r²SCAN+rVV10, with Bader's analysis of the density", "program": "our DFT code", "known_error": "In our tests on over 100 crystals, our DFT code's and VASP's mean charges of an element differed by 0.01 e in the median, and by about 0.3 e at most, in perchlorates, where our DFT code's match a calculation with all the electrons."}, "notes": ["A Bader charge is not an oxidation state: in a salt it's usually smaller, and in an alloy it also counts how the atoms share the space.", "Our own script averages the atoms' charges, and gives any maximum of the density on a bond between two like atoms of a non-metal or metalloid to those atoms.", "Electrons between the atoms, as in an electride, count as an atom's unless the density has a maximum there.", "The values leave out spin–orbit coupling.", "The remaining notes are on the crystal's structure and ground state.", "Few compounds of Pa have been made, so a missing competing phase is likelier than usual.", "r²SCAN leaves the 4f electron of trivalent Ce at the Fermi level, which can make an insulator a metal. A partly filled 4f shell has several states in r²SCAN, and a calculation can end in one that is up to 0.1 eV per atom above the lowest.", "A partly filled 5f shell has several states in r²SCAN, and a calculation can end in one that is up to 0.1 eV per atom above the lowest, with another gap and another ranking of the magnetic orders. In our tests, r²SCAN's volumes for metals with moments on uranium, plutonium or americium ran from 6% too small to 15% too large.", "The ground state's moments on protactinium are the spins alone, without the orbital moments that spin–orbit coupling brings. The real moments on protactinium, and their order, may be quite different, and in many such metals they vanish.", "DFT can miss strong correlation in the 5f bands of protactinium, so the real states at the Fermi level may be quite different.", "r²SCAN+rVV10 can give a metal moments that are too large, or that the real one lacks, and can choose the wrong order."], "values": {"mean_charges_e": {"Rb": 0.77, "Ce": 1.63, "Pa": 1.8, "Te": -1.26}, "mean_basin_volumes_Å3": {"Rb": 29.7, "Ce": 23.6, "Pa": 24.9, "Te": 49.7}}, "structure": {"cell": {"a": 7.938, "b": 13.587, "c": 8.924, "beta": 106.78}, "sites": [["Rb", "2a", 0, 0, 0], ["Rb", "4g", 0, 0.3352, 0], ["Ce", "2d", 0, 0.5, 0.5], ["Pa", "4h", 0, 0.166, 0.5], ["Te", "4i", 0.2315, 0, 0.7098], ["Te", "8j", 0.2403, 0.3303, 0.7094]], "relaxed_in": "r²SCAN+rVV10", "starting_structure": "a calculated one from the Alexandria database"}, "ground_state": {"method": "r²SCAN+rVV10", "program": "our DFT code", "energy_above_hull_meV_per_atom": 27, "magnetic_order": "ferromagnetic"}, "run_times": {"this_property": ["Our DFT code, r²SCAN+rVV10 single point with Bader charges (12 atoms, 192 k-points, spin-polarised): 12 min on 16 vCPUs (Intel Xeon)."]}}